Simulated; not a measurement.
{"material": "amorphous As₉Se₉₁", "nominal_atomic_percent": {"As": 9.0, "Se": 91.0}, "how_its_cells_were_made": "A learned potential (a NEP) cooled 6 melts of about 100 atoms (starting temperature 1200 K) at 0.7 K/ps, under 0.3 GPa, and another, PET-MAD, annealed them. VASP, in r²SCAN+rVV10 without spin, then relaxed each glass's atoms and volume at 0 K. The melts were cooled under a load, which was chosen to bring six trial glasses near their measured densities. So fast a quench leaves more disorder than a real glass has, and the composition may really crystallise or unmix.", "cell": "Number 1 of 6. One cell's values scatter about the glass's.", "atoms_in_the_cell": {"As": 10, "Se": 94}, "structure": {"method": "A learned potential's quench, last relaxed in r²SCAN+rVV10 by our DFT code.", "cubic_cell_side_angstrom": 14.763, "positions_angstrom": {"As": [[10.5, 4.66, 5.38], [7.01, 11.36, 0.59], [0.49, 10.98, 12.27], [2.99, 5.09, 11.89], [0.04, 10.9, 3.6], [13.2, 2.26, 7.89], [0.31, 0.15, 5.62], [6.17, 5.75, 10.96], [11.09, 6.57, 10.54], [1.32, 0.84, 13.45]], "Se": [[12.7, 6.08, 2.07], [9.5, 1.47, 3.79], [7.63, 3.88, 8.53], [13.86, 4.13, 1.43], [0.4, 12.97, 10.92], [4.13, 12.5, 9.94], [5.66, 1.21, 0.04], [12.93, 13.23, 7.87], [0.56, 1.12, 7.81], [12.7, 2.42, 5.53], [7.34, 11.48, 4.75], [1.79, 12.98, 6.06], [7.17, 5.13, 14.32], [7.93, 1.86, 5.47], [8.6, 7.08, 8.29], [14.42, 14.43, 2.28], [3.25, 4.85, 5.33], [12.27, 0.7, 2.17], [13.91, 2.74, 11.43], [3.5, 3.54, 7.29], [7.1, 9.16, 4.86], [9.79, 3.25, 9.15], [10.96, 6.54, 8.18], [8.78, 1.88, 13.48], [11.76, 8.16, 4.89], [6.14, 2.75, 4.24], [6.28, 9.73, 12.27], [10.67, 5.96, 13.78], [7.79, 13.47, 1.44], [11.5, 11.83, 2.48], [3.77, 10.73, 14.64], [2.12, 6.05, 9.81], [6.89, 11.89, 12.99], [13.53, 11.05, 1.54], [5.15, 6.16, 5.37], [12.21, 12.81, 5.68], [1.75, 1.76, 4.61], [1.44, 2.17, 11.41], [0.69, 8.62, 3.29], [4.09, 8.27, 8.52], [1.96, 8.49, 5.26], [7.84, 0.14, 8.28], [12.31, 7.23, 0.07], [10.1, 9.98, 2.27], [9.2, 10.44, 0.16], [6.03, 11.53, 9.03], [0.49, 7.72, 6.9], [4.44, 8.28, 2.73], [3.17, 14.27, 12.74], [1.67, 11.58, 0.49], [5.92, 14.04, 2.83], [3.72, 3.4, 2.12], [10.21, 4.34, 11.16], [9.91, 6.82, 4.36], [13.52, 6.28, 10.42], [14.42, 9.67, 7.91], [8.11, 3.21, 0.55], [1.31, 1.32, 2.26], [1.97, 12.14, 2.79], [4.53, 6.94, 12.26], [10.3, 11.47, 6.05], [4.77, 3.72, 11.06], [1.59, 10.66, 8.83], [9.55, 12.37, 10.07], [8.66, 9.16, 9.38], [5.2, 10.03, 7.43], [6.71, 4.98, 3.92], [1.61, 4.15, 8.52], [3.89, 13.88, 6.54], [0.94, 4.92, 0.26], [1.99, 9.65, 10.93], [13.23, 9.83, 11.6], [6.31, 1.78, 8.71], [11.76, 0.38, 8.52], [10.11, 3.68, 3.2], [11.12, 1.86, 13.49], [4.12, 14.16, 0.11], [3.76, 14.55, 8.77], [12.92, 4.77, 5.41], [5.64, 6.49, 8.66], [2.68, 5.46, 1.76], [8.67, 6.89, 14.73], [11.39, 13.07, 11.41], [11.11, 9.42, 6.8], [11.73, 11.21, 12.78], [7.93, 13.97, 10.52], [5.22, 12.04, 3.79], [11.49, 14.73, 0.08], [3.85, 8.46, 0.5], [13.79, 4.92, 12.3], [4.28, 3.04, 14.57], [8.24, 8.6, 11.68], [6.85, 8.28, 2.71], [14.27, 14.13, 12.77]]}}, "density": {"method": "The volume that VASP's r²SCAN+rVV10 gave after the learned potential's quench.", "known_error": "It was about 4% under the measured density in 32 chalcogenide glasses and films.", "g_per_cm3": 4.22}, "thermal_conductivity": {"method": "Calculated by the harmonic theory of Allen and Feldman, in r²SCAN+rVV10 without spin, by our plane-wave PAW DFT code. That relaxed the cell's atoms again at its volume, to 0.003 eV/Å, and found its force constants by perturbation theory, at 300 eV and Γ. They were interpolated to 4×4×4 wavevectors, with the long-ranged forces of the Born charges. A mode's diffusivity sums its couplings to the others by the heat flux, and we gave that sum's delta function a Gaussian's standard deviation of 0.34 meV, which is four spacings of the lower half of the modes. The modes have Bose–Einstein statistics, and the structure is frozen at every temperature. Anharmonicity, the long free paths of sound waves, any electrons' heat and a film's interfaces are left out.", "known_error": "It usually reads low, and it failed its check on changes. For about 35 chalcogenide glasses and films at room temperature, it gave a median of about 0.75 of the measured value, and 0.6 to 1.15 for eight in ten. Most bulk selenides read about 0.7, as did Ge₂Sb₂Te₅, the best-measured film, while one laboratory's films and two Te-rich glasses mostly read high. It followed the changes among bulk Ge–Ga–Se glasses, but among like tellurides it did worse than assuming none. Other temperatures are unchecked, and many such glasses soften or crystallise below 600 K.", "at_300_k_w_per_m_k": 0.132, "along_x_y_and_z_at_300_k_w_per_m_k": [0.142, 0.138, 0.116], "by_temperature_w_per_m_k": {"100 K": 0.121, "150 K": 0.127, "200 K": 0.13, "250 K": 0.131, "300 K": 0.132, "400 K": 0.133, "500 K": 0.133, "600 K": 0.133}}, "dielectric_response": {"method": "Perturbation theory in r²SCAN+rVV10 by our DFT code, on one shifted k-point, with the ions' part from the harmonic modes at Γ. One soft mode can dominate that part in a cell.", "known_error": "These weren't checked against measurements, and defect levels in a quenched cell's gap can inflate them. In 99 chalcogenide cells the electronic constant was a median 6% above that of a method in VASP, and the static one 9%.", "electronic_dielectric_constant": 7.2, "static_dielectric_constant": 8.73, "mean_born_charges_e": {"As": 1.52, "Se": -0.16}}, "run_times": ["r²SCAN+rVV10 relaxation, perturbation theory with a field and Allen–Feldman sums in our DFT code (104 atoms): 3,079 s on 16 vCPUs (AMD EPYC)."]}